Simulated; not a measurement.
{"formula": "Ba3PdAs2", "space_group": "Pnma", "property": "band gap", "method": {"name": "HSE06, without phonons or spin–orbit coupling, but for the values that name the coupling", "program": "dft", "known_error": "In our tests on nine compounds of Pd, Pt or Ir without moments, none an oxide, fluoride or chloride, HSE06 missed the measured gap by 0.3 eV on average, either way."}, "notes": ["HSE06's band edges were sought on its k-mesh, at points where the ground state's bands lie at or near their edges, and where its own levels pointed to a narrower gap. So a place that symmetry doesn't fix is usually taken from those bands, and is only rough.", "Coordinates of k are in the reciprocal axes of the conventional cell."], "values": {"band_gap_eV": 0.79, "gap_type": "indirect", "valence_top_at": "near k = (0, 0, 0.38)", "conduction_bottom_at": "Γ", "least_direct_gap_eV": 0.85, "least_direct_gap_at": "near k = (0.11, 0, 0)", "band_gap_with_spin_orbit_eV": 0.79}, "structure": {"cell": {"a": 12.874, "b": 4.675, "c": 12.469}, "sites": [["Ba", "4c", 0.0547, 0.25, 0.1225], ["Ba", "4c", 0.218, 0.25, 0.8], ["Ba", "4c", 0.3814, 0.25, 0.0525], ["Pd", "4c", 0.1233, 0.25, 0.3646], ["As", "4c", 0.3003, 0.25, 0.4855], ["As", "4c", 0.4747, 0.25, 0.8112]], "relaxed_in": "r²SCAN+rVV10", "starting_structure": "a calculated one from the Alexandria database"}, "ground_state": {"method": "r²SCAN+rVV10", "program": "dft", "energy_above_hull_meV_per_atom": 2, "band_gap_eV": 0.43, "magnetic_order": "none"}, "notes_on_the_results": {"notes": ["At their nearest, the two edges' k-points lie 0.19 Å⁻¹ apart.", "Spin–orbit coupling doesn't change the gap in r²SCAN on this structure, and so is taken not to change HSE06's."]}, "run_times": {"this_property": ["HSE06 single point with band energies (24 atoms, 12 k-points, bands at 7 k-points): 45 s on 32 vCPUs (AMD EPYC).", "r²SCAN single point (24 atoms, 12 k-points): 33 s on 4 vCPUs (Intel Xeon).", "r²SCAN single point (24 atoms, 72 k-points): 18 s on 16 vCPUs (Intel Xeon).", "r²SCAN single point with band energies, 3 runs (24 atoms, 32 k-points): from 16 s (bands at 21 k-points) to 71 s (bands at 67 k-points) on 16 vCPUs, summing to 2.0 min.", "r²SCAN+SOC single point with band energies (24 atoms, 24 k-points, with a search for the band edges over many further k-points): 35 s on 16 vCPUs (AMD EPYC).", "Together these used 73 vCPU-minutes.", "Of these, the runs added for a study of the band edges with spin–orbit coupling (methods run: r²SCAN, r²SCAN+SOC) used 49 vCPU-minutes.", "A calculation may also rest on runs that weren't added for it."]}}